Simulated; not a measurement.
{"formula": "Ag6AuSn", "space_group": "P-6m2", "property": "orbital make-up of the electronic states", "method": {"name": "r²SCAN, with Löwdin's projections of the states", "program": "our DFT code", "known_error": "In our tests on 61 crystals, our DFT code and VASP agreed within 0.05 eV on a centre and 1 point on a share nine times in ten, but another choice of orbitals often changes a share by 10 to 60% of itself, and typically moves a centre by 0.1 eV, or by 0.3 for an early metal's d and 0.7 for a metal's p."}, "notes": ["Our DFT code projects the states on free atoms' orbitals, made orthogonal by Löwdin's method, and our own script averages over energy, so counts and shares are approximate.", "A shell's centre is the mean energy of the middle 80% of its filled states, over all its element's atoms, and its marks are the means around their 10% and 90% points. Its count includes its share of the bonds, so a formally empty shell has one too.", "Energies are from the Fermi level, and states are counted down to −12 eV, or −17 for Sn 5s and Sn 5p. A shell may have gaps between its marks, so its centre is a mean and needn't be a level. Weight in a distant band can pull a mark far out, and the centre too.", "Densities of states are of both spins, and are converged to about 5%, except beside narrow peaks and in dips. Those at the Fermi level are averaged over about 0.1 eV, so beside a steep edge they take in its tail.", "These states are calculated without spin–orbit coupling, which would split Au 5d and Sn 5p."], "caution": "Some of these results are doubtful; see the notes after them.", "values": {"filled_shells": {"Ag 4d": {"electrons_per_atom": 9.9, "centre_eV": -4.93, "lower_mark_eV": -6.2, "upper_mark_eV": -3.5}, "Au 5d": {"electrons_per_atom": 9.8, "centre_eV": -4.23, "lower_mark_eV": -6.1, "upper_mark_eV": -3.0}, "Sn 5s": {"electrons_per_atom": 1.6, "centre_eV": -7.61, "lower_mark_eV": -9.5, "upper_mark_eV": -1.8}, "Sn 5p": {"electrons_per_atom": 3.3, "centre_eV": -3.41, "lower_mark_eV": -6.5, "upper_mark_eV": -0.6}}, "states_at_the_fermi_level_per_eV_per_atom": 0.25, "mean_states_per_eV_per_atom_in_ranges_from_the_fermi_level": {"−1.5 to 0 eV": 0.27, "−0.3 to 0 eV": 0.25, "0 to 0.3 eV": 0.23, "0 to 1.5 eV": 0.27}, "shares_at_the_fermi_level_percent": {"Sn 5p": 28, "Ag 4d": 13, "Sn 5s": 4, "Au 5d": 3, "the rest": 52}, "states_at_the_fermi_level_per_eV_per_atom_of_its_element": {"Ag 4d": 0.045, "Au 5d": 0.057, "Sn 5s": 0.083, "Sn 5p": 0.56}}, "structure": {"cell": {"a": 5.877, "c": 4.821}, "sites": [["Ag", "3j", 0.5023, 0.4977, 0], ["Ag", "3k", 0.8329, 0.1671, 0.5], ["Au", "1a", 0, 0, 0], ["Sn", "1d", "1/3", "2/3", 0.5]], "relaxed_in": "r²SCAN", "starting_structure": "a calculated one from the Alexandria database"}, "ground_state": {"method": "r²SCAN", "program": "our DFT code", "energy_above_hull_meV_per_atom": 20, "magnetic_order": "none"}, "notes_on_the_results": {"notes": ["Within 1.5 eV of the Fermi level the density of states, per eV and atom and averaged over about 0.1 eV, is highest (0.33) at the lower end of that range. Within 1.5 eV of the Fermi level it is lowest (0.22) at the upper end of that range.", "The rest of the states lies in shells that aren't named, such as most elements' outer s, or in no orbital, as between the atoms. At the Fermi level it is so large that the named shells are a poor description. Most metals' empty p shells aren't projected on, so their neighbours' counts and shares take in part of that weight."]}, "run_times": {"this_property": ["Our DFT code, r²SCAN single point with density of states (8 atoms, 392 k-points, 2,366-point k-mesh for the density of states): 94 s on 4 vCPUs (Intel Xeon)."]}}